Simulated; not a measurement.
{"formula": "Ti4VAu3", "space_group": "P4/mmm", "property": "plasma frequency and Fermi velocity", "method": {"name": "r²SCAN", "program": "The DFT code and BoltzTraP2 26.3.1", "known_error": "In our tests on 28 metals, its plasma frequencies missed the measured ones by 13% in the median and were mostly too high, most of all in the magnets Fe and FeSn, at 1.7 and 2.6 times the measured."}, "notes": ["BoltzTraP2 interpolated the bands from 390 irreducible k-points. The sums over the Fermi surface are at 300 K, without spin–orbit coupling. The plasma frequency is Drude's, unscreened. All electrons are taken to have one mean free path λ, which isn't calculated. Correlations that make electrons heavier are left out.", "These are the figures of the magnetic order that is given, and can change much with that order.", "The remaining notes are on the crystal's structure and ground state.", "r²SCAN can give a metal moments that are too large, or that the real one lacks, and can choose the wrong order."], "caution": "The crystal's structure or ground state is in some doubt; see the notes after the results.", "structure": {"cell": {"a": 3.039, "c": 14.34}, "sites": [["Ti", "2g", 0, 0, 0.1091], ["Ti", "2g", 0, 0, 0.369], ["V", "1c", 0.5, 0.5, 0], ["Au", "1d", 0.5, 0.5, 0.5], ["Au", "2h", 0.5, 0.5, 0.2339]], "relaxed_in": "r²SCAN", "starting_structure": "a calculated one from the Alexandria database"}, "values": {"plasma_frequency_eV": 3.8, "rms_fermi_velocity_1e5_m_per_s": 3.08, "resistivity_times_mean_free_path_1e-16_ohm_m2": 12.2, "lowest_plasma_frequency_eV": 2.36, "highest_plasma_frequency_eV": 4.34, "resistivity_times_mean_free_path_along_best_axis_1e-16_ohm_m2": 9.63, "resistivity_times_mean_free_path_along_worst_axis_1e-16_ohm_m2": 25.9, "spin_polarisation_of_current_percent": 7}, "ground_state": {"method": "r²SCAN", "program": "dft", "energy_above_hull_meV_per_atom": 59, "magnetic_order": "ferrimagnetic", "kind_of_order_is_decided_in_this_method": false}, "notes_on_the_results": {"notes": ["The plasma frequency is 4.34 eV in the ab plane and 2.36 along c, with a root mean square of 3.80.", "The resistivity times λ is 9.63 × 10⁻¹⁶ Ω m² in the ab plane and 25.9 along c, with a harmonic mean of 12.2.", "The mean plasma frequency is 2.78 eV for the majority spin and 2.59 eV for the minority spin, which add in squares. In these sums the two spins have 0.47 and 0.50 states per eV and atom, with root-mean-square velocities of 3.24 and 2.92 × 10⁵ m/s. With one relaxation time, the current's spin polarisation is 7%, in favour of the majority spin.", "The remaining notes are on the crystal's structure and ground state.", "The magnetic order is undecided, since the lowest states are too close to rank with confidence."]}, "run_times": {"this_property": ["r²SCAN single point with band energies, 5 runs (8 atoms, 676 k-points, spin-polarised): from 26 s (bands at 77 k-points) to 38 s (bands at 320 k-points) on 16 vCPUs (AMD EPYC), summing to 2.7 min.", "BoltzTraP2, band interpolation and Boltzmann transport, 3 runs (8 atoms, 17 bands): from 8 s (77 irreducible k-points) to 8 s (390 irreducible k-points) on 4 vCPUs (AMD EPYC), summing to 24 s.", "Together these used 45 vCPU-minutes."]}}